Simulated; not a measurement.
{"formula": "LaInF6", "space_group": "Fm-3m", "property": "surface energy and band edges", "of": {"face": "(2 1 0)", "termination": "F, with F at 0.81 Å and LaInF2 at 0.93 Å beneath it as cut"}, "method": {"name": "r²SCAN on a slab, with HSE06 for the band edges that are marked so", "program": "dft", "known_error": "In our tests on ten faces, ionisation energies were on average 0.4 eV off in HSE06 and 0.8 in r²SCAN, and up to 1.1 and 1.7 too low (MgO), and seven faces' affinities 0.3 and 0.4 eV off on average, and up to 0.9 and 1.2; the surface energy is untested."}, "notes": ["The band edges are the crystal's own, and leave out the face's states in the gap.", "The cut parts a slightly buckled plane of atoms, and a face that ends in the whole plane can have very different values.", "The cut breaks 4.6 La–F (2.33 Å) and 2.3 In–F (2.08 Å) bonds per nm², for the two new faces together.", "The slab is bare and stoichiometric. A learned potential (PET-OMat) chose its cut and starting positions, from which r²SCAN relaxed it, with its middle held. A reconstruction may have been missed.", "The remaining notes are on the crystal's structure and ground state.", "The gap of a halide in r²SCAN is typically 25 to 35% too narrow, by our tests."], "caution": "Some of these results are doubtful; see the notes after them.", "values": {"surface_energy_J_per_m2": 0.76, "ionisation_energy_eV": 9.53, "electron_affinity_eV": 2.6, "ionisation_energy_hse06_eV": 10.52, "electron_affinity_hse06_eV": 2.38, "gap_at_face_eV": 4.49, "filled_surface_states_above_valence_top_eV": 1.59, "empty_surface_states_below_conduction_bottom_eV": 0.85, "tensile_surface_stress_averaged_over_directions_N_per_m": 0.4, "outer_atoms_move_out_from_slab_middle_A": {"F": 1.0}}, "structure": {"cell": {"a": 8.814}, "sites": [["La", "4a", 0, 0, 0], ["In", "4b", 0.5, 0.5, 0.5], ["F", "24e", 0.2644, 0, 0]], "relaxed_in": "r²SCAN", "starting_structure": "a calculated one from the Alexandria database", "slab": {"atoms": 72, "thickness_A": 17.7, "surface_cell": {"a": 8.81, "b": 10.79, "gamma": 114.1}}}, "ground_state": {"method": "r²SCAN", "program": "dft", "energy_above_hull_meV_per_atom": 93, "magnetic_order": "none"}, "notes_on_the_results": {"notes": ["Relaxing moves F atoms by up to 1.8 Å, so the values are of a face that has rearranged, and may no longer end as it was cut.", "The gap is wider than any in our tests, so the band edges may be off by more than in those.", "Another cut of this face gives 0.68 J/m²."]}, "run_times": {"this_property": ["The learned potential PET-OMat, first guess at the structure, which DFT may not use (8 atoms): 7 s on 4 vCPUs (Intel Xeon).", "The learned potential PET-OMat, screening and relaxations of candidate slabs, 3 runs (at most 128 atoms): from 98 s (1 face) to 11 min (7 faces) on 16 vCPUs, summing to 16 min.", "r²SCAN relaxation in a fixed cell, 9 runs (cell with vacuum): from 8 s (24 atoms, 9 k-points, 6 steps) to 46 s (72 atoms, 4 k-points, 8 steps) on 16 vCPUs, summing to 3.5 min.", "r²SCAN single point, 9 runs: from 7 s (8 atoms, 96 k-points) to 36 s (40 atoms, 16 k-points, cell with vacuum) on 4 vCPUs, summing to 2.8 min.", "r²SCAN single point, 7 runs (cell with vacuum): from 8 s (48 atoms, 4 k-points) to 36 s (48 atoms, 9 k-points) on 16 vCPUs, summing to 2.4 min.", "r²SCAN single point with band energies, 4 runs (cell with vacuum): from 19 s (40 atoms, 16 k-points, bands at 10 k-points) to 1.9 min (72 atoms, 9 k-points, bands at 15 k-points) on 16 vCPUs, summing to 4.0 min.", "r²SCAN single point with band energies, 2 runs (8 atoms, bands at 1 k-point): 4 s (3×3×3 k-mesh) and 4 s (4×4×4 k-mesh) on 4 vCPUs (Intel Xeon).", "HSE06 single point with band energies (8 atoms, 3×3×3 k-mesh, bands at 1 k-point): 7 s on 16 vCPUs (AMD EPYC).", "HSE06 single point, 4 runs (4 k-points, cell with vacuum): from 12 s (24 atoms) to 3.0 min (48 atoms) on 16 vCPUs, summing to 4.7 min.", "Together these used 8.3 vCPU-hours.", "These runs were for 5 cuts of its faces together."]}}